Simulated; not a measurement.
{"formula": "Ti2N", "space_group": "P4_2/mnm", "property": "lattice thermal conductivity", "of": {"temperature_K": 300}, "method": {"name": "the phonons' Boltzmann equation with three-phonon, four-phonon and isotope scattering but none by electrons, and wave-like tunnelling between branches, on forces from r²SCAN", "program": "The DFT code, phono3py 4.13 and FourPhonon 1.3, with our own scripts for the force constants", "known_error": "In our test on six metals, against the lattice's part in published calculations that have the electrons' scattering, three came within 15% and three were about 2 to 4 times too high, and four carbides and nitrides that we checked for their high values were 4 to 9 times too high."}, "notes": ["The conductivity is a mean over directions, for the perfect lattice as it is at 0 K, whether or not that survives to this temperature.", "The force constants were fitted to the forces in 108 randomly displaced supercells, without the long-range forces of Born charges, which need a gap.", "In r²SCAN the crystal has no gap, or one of under 0.1 eV. Heat that electrons carry, which is most of a good metal's, is left out, and so is their scattering of phonons. In our test, InAs, InSb and black phosphorus, whose calculated gaps are under 0.1 eV, came within 13% of their measured conductivities. Cu, TiC and θ-TaN came within 15% of the lattice's part in published calculations that have that scattering, but W was 4 times as high. Al was about 2 to 3.5 times as high as published even without it.", "The strongest bonds set the cubic forces' share, which says little of a loosely held atom.", "The carriers' medians are weighted by the heat that each mode carries, and that of the free path needn't be the product of the other two. These medians follow whichever modes still carry the heat, so more scattering can raise them.", "Branches are counted from the lowest at each wavevector.", "The phonons' mesh has 2,057 wavevectors, and a listed mode's share of the heat is that of all its equivalent wavevectors together. The modes nearest Γ also stand for the longer waves that the mesh misses, so their shares, and those of the lowest frequencies, depend on the mesh.", "The grains' walls are taken to scatter every phonon.", "The heat capacity and the diffusivity too are the vibrations' alone.", "The supercells' electrons are smeared by 0.2 eV, which weakens any anomaly that comes from the Fermi surface.", "Wavevectors q are in the reciprocal axes of the conventional cell."], "caution": "Some of these results are doubtful; see the notes after them.", "structure": {"cell": {"a": 4.936, "c": 3.022}, "sites": [["Ti", "4f", 0.2968, 0.2968, 0], ["N", "2a", 0, 0, 0]], "relaxed_in": "r²SCAN", "starting_structure": "a measured one from the Crystallography Open Database"}, "values": {"conductivity_W_per_m_K": 52, "conductivity_by_axis_W_per_m_K": {"a": 48, "b": 48, "c": 61}, "isotopically_pure_conductivity_W_per_m_K": 62, "conductivity_in_100_nm_grains_W_per_m_K": 28, "lattice_thermal_diffusivity_mm2_per_s": 20, "isochoric_heat_capacity_MJ_per_m3_K": 2.6, "heat_carriers": {"median_free_path_nm": 81, "median_speed_km_per_s": 4.0, "median_lifetime_ps": 21, "percent_of_heat_capacity_that_carries_half_the_heat": 4.2}, "frequency_below_which_heat_is_carried_cm-1": {"50%": 158, "90%": 234}, "percent_of_heat_by_frequency_cm-1": {"0 to 50": 10, "50 to 100": 11, "100 to 150": 24, "150 to 200": 31, "200 to 250": 17, "250 to 300": 3, "over 300": 4}, "percent_of_heat_by_branch": {"1": 20, "2": 20, "3": 22, "4": 24, "5": 5, "6": 2, "7 to 18": 7}, "modes_that_carry_the_most_heat": [{"branch": 3, "at": "q = (1/11, 0, 0)", "equivalent_wavevectors": 4, "frequency_cm-1": 48, "speed_km_per_s": 7.4, "lifetime_ps": 83, "percent_of_heat": 1.7}, {"branch": 2, "at": "q = (1/11, 0, 0)", "equivalent_wavevectors": 4, "frequency_cm-1": 34, "speed_km_per_s": 5.5, "lifetime_ps": 130, "percent_of_heat": 1.4}, {"branch": 1, "at": "q = (1/11, 0, 0)", "equivalent_wavevectors": 4, "frequency_cm-1": 34, "speed_km_per_s": 5.5, "lifetime_ps": 120, "percent_of_heat": 1.4}, {"branch": 4, "at": "q = (2/11, 1/11, 1/17)", "equivalent_wavevectors": 16, "frequency_cm-1": 133, "speed_km_per_s": 7.4, "lifetime_ps": 24, "percent_of_heat": 1.3}, {"branch": 1, "at": "q = (1/11, 0, 1/17)", "equivalent_wavevectors": 8, "frequency_cm-1": 45, "speed_km_per_s": 5.1, "lifetime_ps": 71, "percent_of_heat": 1.2}, {"branch": 3, "at": "q = (0, 0, 1/17)", "equivalent_wavevectors": 2, "frequency_cm-1": 61, "speed_km_per_s": 9.3, "lifetime_ps": 68, "percent_of_heat": 1.2}, {"branch": 4, "at": "q = (1/11, 0, 2/17)", "equivalent_wavevectors": 8, "frequency_cm-1": 131, "speed_km_per_s": 8.5, "lifetime_ps": 29, "percent_of_heat": 1.1}, {"branch": 4, "at": "q = (2/11, 1/11, 2/17)", "equivalent_wavevectors": 16, "frequency_cm-1": 164, "speed_km_per_s": 7.4, "lifetime_ps": 21, "percent_of_heat": 1.1}], "heat_capacity_weighted_anharmonic_linewidth_percent_of_frequency": 0.27, "cubic_forces_at_classical_thermal_displacements_percent_of_harmonic": 12, "four_phonon_percent_of_heat_carrying_phonons_scattering": 3, "tunnelling_percent_of_conductivity": 0}, "ground_state": {"method": "r²SCAN", "program": "dft", "energy_above_hull_meV_per_atom": 0, "magnetic_order": "none"}, "notes_on_the_results": {"notes": ["Its phonons live so long that scattering by electrons, which is left out, may well dominate. So the conductivity may be several times too high, and fall too fast with temperature.", "The conductivity would be 3% higher without four-phonon scattering, and 1% lower in the relaxation-time approximation.", "Our own correction for the longest sound waves, which phono3py's mesh samples poorly, gives 6% of the conductivity.", "A separate calculation of its harmonic spectrum, by frozen waves, found no imaginary mode at its own wavevectors."]}, "run_times": {"this_property": ["Drawing of randomly displaced supercells: 1 s on 4 vCPUs (AMD EPYC).", "r²SCAN single point, 110 runs: from 7 s (18 atoms, 96 k-points) to 38 s (30 atoms, 4×4×4 k-mesh) on 16 vCPUs, summing to 32 min.", "r²SCAN single point, 2 runs (18 atoms, 75 k-points): 30 to 32 s each on 4 vCPUs (Intel Xeon).", "phono3py and FourPhonon, phonon Boltzmann transport with three-phonon scattering and randomly sampled four-phonon processes, after a fit of force constants to given forces (6 atoms, 2,057 three-phonon q-points): 5.2 min on 16 vCPUs (AMD EPYC).", "Together these used 10 vCPU-hours."]}}